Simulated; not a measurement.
{"formula": "Ti12CoIn3", "space_group": "P4/mmm", "property": "relaxed structure and formation energy", "method": {"name": "r²SCAN", "program": "dft", "known_error": "On magnetic metals in our tests, it missed measured formation enthalpies by 0.08 eV per atom and volumes by 2% on average. Its competing phases and elements may have used any of our builds. Put on one zero, their energies agreed within 0.13 meV per atom in nine of ten, but about one magnetic run in fifty ended in another state."}, "notes": ["A learned potential took the relaxation's first steps, and DFT finished it. No distortion of lower symmetry was looked for, except any that an order of spins or orbitals brings, so the crystal may be unstable against one.", "The hull is built from a list of measured and predicted phases of these elements, in the same method. Most of those were relaxed by a learned potential and then loosely by DFT, which in a few left the potential's cell as it was.", "In our tests the cohesive energies of 22 transition metals missed by 0.4 eV per atom on average, and a compound carries its elements' errors in proportion.", "The states at the Fermi level are averaged over about 0.1 eV.", "A label such as Ti1 counts that element's sites, in the structure's order.", "The formation energy is relative to ω-Ti (lower in r²SCAN than its usual form), ferromagnetic fcc Co (lower in r²SCAN than its usual form) and tetragonal In.", "Our list of phases has no other structure of this formula, so none was compared.", "r²SCAN puts the magnetic metals Cr, Fe and Co too low in energy beside many of their compounds, so one that has been made can seem unstable, most of all where that element is among its competing phases. In our tests, the formation energies of CoSb, Co₂P, Zr₂Co, HfCo₂, FeGe, FeSi and Cr₃Si lay about 0.1 to 0.2 eV per atom above measured ones, but those of Pt's alloys with Cr or Fe (CrPt₃, FePt, FePt₃ and Fe₃Pt) lay about as far below.", "r²SCAN can give a metal moments that are too large, or that the real one lacks, and can choose the wrong order."], "structure": {"cell": {"a": 4.328, "c": 15.274}, "sites": [["Ti", "1a", 0, 0, 0], ["Ti", "1b", 0, 0, 0.5], ["Ti", "2g", 0, 0, 0.2337], ["Ti", "4i", 0, 0.5, 0.1058], ["Ti", "4i", 0, 0.5, 0.3673], ["Co", "1c", 0.5, 0.5, 0], ["In", "1d", 0.5, 0.5, 0.5], ["In", "2h", 0.5, 0.5, 0.2367]], "relaxed_in": "r²SCAN", "before_relaxation": {"source": "a calculated one from the Alexandria database", "space_group": "P4/mmm", "cell": {"a": 4.194, "c": 15.711}, "sites": [["Ti", "1a", 0, 0, 0], ["Ti", "1b", 0, 0, 0.5], ["Ti", "2g", 0, 0, 0.2364], ["Ti", "4i", 0, 0.5, 0.1029], ["Ti", "4i", 0, 0.5, 0.3694], ["Co", "1c", 0.5, 0.5, 0], ["In", "1d", 0.5, 0.5, 0.5], ["In", "2h", 0.5, 0.5, 0.2366]]}}, "values": {"formation_energy_eV_per_atom": -0.147, "energy_above_hull_meV_per_atom": 52, "cohesive_energy_eV_per_atom": 4.41, "band_gap_eV": 0.0, "states_at_fermi_level_per_eV_per_atom": 0.74, "unenhanced_sommerfeld_coefficient_mJ_per_K2_per_mol_of_atoms": 1.74, "density_g_per_cm3": 5.67, "volume_Å3_per_atom": 17.88, "magnetic_order": "ferrimagnetic", "kind_of_order_is_decided_in_this_method": true, "net_moment_μB_per_formula_unit": 15.55, "dimensions_of_bonding": 3, "is_polar": false, "nearest_neighbours_Å": {"Ti–Co": 2.7, "Ti–Ti": 2.7, "Ti–In": 2.94}, "neighbours": {"Ti1": "8 Ti at 2.70 Å and 4 Co at 3.06 Å [distorted cuboctahedron]", "Ti2 and Ti3": "8 Ti at 2.92 to 2.97 Å and 4 In at 3.06 Å [cuboctahedron]", "Ti4": "9 Ti at 2.70 to 3.23 Å, 2 Co at 2.70 Å and 2 In at 2.95 Å", "Ti5": "4 In (2 at 2.94 and 2 at 2.97 Å) and 8 Ti (4 at 2.97 and 4 at 3.06 Å) [cuboctahedron]", "Co": "12 Ti (8 at 2.70 and 4 at 3.06 Å) [distorted cuboctahedron]", "In1 and In2": "12 Ti at 2.94 to 3.06 Å [cuboctahedron]"}, "shortest_distances_of_other_pairs_Å": {"Co–In": 3.62}, "lowest_mixture_of_other_formulas": [{"formula": "Ti3In", "space_group": "I4/mmm", "share_of_atoms": 0.75, "formation_energy_eV_per_atom": -0.197, "structure_is_from": "the Materials Project"}, {"formula": "TiCo", "space_group": "Pm-3m", "share_of_atoms": 0.125, "formation_energy_eV_per_atom": -0.408, "structure_is_from": "the Materials Project"}, {"formula": "Ti", "share_of_atoms": 0.125}], "energy_above_that_mixture_meV_per_atom": 52}, "run_times": {"relaxation_and_ground_state": ["The learned potential PET-OMat, first guess at the structure, which DFT may not use (16 atoms): 8 s on 4 vCPUs (Intel Xeon).", "r²SCAN single point, 41 runs (16 atoms): from 18 s to 4.7 min (both of those: 128 k-points, spin-polarised, light settings) on 4 vCPUs, summing to 61 min.", "r²SCAN single point, 33 runs (spin-polarised): from 15 s (16 atoms, 128 k-points, light settings) to 2.0 min (32 atoms, 64 k-points, light settings) on 16 vCPUs, summing to 25 min.", "r²SCAN relaxation (16 atoms, 243 k-points, spin-polarised, 7 steps): 2.0 min on 16 vCPUs (AMD EPYC).", "r²SCAN single point, 4 runs (16 atoms, 128 k-points, spin-polarised, light settings): 1.8 to 4.0 min each on 16 vCPUs (AMD EPYC), summing to 13 min.", "r²SCAN single point (16 atoms, 128 k-points, spin-polarised, light settings): 6.9 min on 4 vCPUs (Intel Xeon).", "r²SCAN relaxation (16 atoms, 144 k-points, spin-polarised, 5 steps): 94 s on 16 vCPUs (Intel Xeon).", "r²SCAN single point with band energies (16 atoms, 324 k-points, bands at 102 k-points, spin-polarised): 28 s on 16 vCPUs (AMD EPYC).", "Together these used 16 vCPU-hours."]}}